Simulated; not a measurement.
{"material": "HfRh on AlGaN₂(000-1)", "family": "contacts to nitride semiconductors", "design": {"semiconductor": "AlGaN2", "face": "(000-1)", "contact": "HfRh"}, "name": "HfRh on AlGaN₂(000-1)", "semiconductor": "AlGaN2", "semiconductor_face": "(000-1)", "contact": "HfRh", "contact_structure": "relaxed from COD 1522742", "contact_space_group": "Pm-3m", "spin": "none, so any magnetic order is left out", "terminating_element": null, "segregated_element": null, "method": "Periodic cells of alternating semiconductor and contact, each with two interfaces and its own orientation of the contact, which takes the strain. The learned potential PET-MAD chose each cell's endings and arrangement. Our DFT code then relaxed all but the semiconductor's middle in r²SCAN (PAW, 480 eV). A barrier joins r²SCAN's Fermi level to the bulk's HSE06 band edges through the electrostatic potential in that middle, with spin–orbit coupling in the valence edge. It is the named face's, and the interface energy is the mean of that face's and the opposite one's. The interface energy is against the bulk semiconductor and the strained contact, whose strain energy is the learned potential's, at the chemical potentials given, which are in the middle of any range that is left free, and against the pure element for any added atoms. That with no reservoir has each cell at the potentials that favour it least, of those that the two crystals allow with the difference between the two mixed elements held as given. A relaxation has settled once its forces are under 0.12 eV/Å and the next step promises under 0.03 eV, or once they are under 0.35 eV/Å and two steps have gained under 0.03 eV.", "check_against_measurements": {"summary": "This method failed its comparison with measurements on such contacts. Against published electron barriers of 13 contacts on GaN and AlN, it was 1.16 eV off (root mean square), though studies of n-type and p-type layers differ by more than that among themselves. Within one study, the difference between two contacts was 1.00 eV off, which is worse than the 0.42 eV of predicting none. AlGaN₂, BN, most compounds and interface energies are unchecked. That comparison came before the search was made to favour stoichiometric faces, and a rerun of most of its cases was still worse than predicting none. The calculated gaps of GaN and AlN are 3.15 and 5.61 eV, against a measured 3.43 (Liu et al., MRS Proceedings) and 6.02 (Physical Review B 82, 075208, 2010). So these values are this method's, and aren't known to be a real contact's.", "properties": {}}, "notes": ["across this face the ordered alloy is a stack of pure planes, and each face is tried with only three of its four endings, so which parent compound's layer the contact meets, and a surplus of up to a plane, needn't be a preference", "on this polar face the barrier is rough, as the potential's slope in the semiconductor's middle is followed in a straight line to the face", "every interface is clean and at 0 K; the search lets the outer 3 to 4 Å of each crystal mix, which for a reactive metal can take up most or all of the contact, as that may be only 11 Å thick", "the search is short and can miss the lowest arrangement, and the barriers have no image lowering or band bending", "the k-mesh is shifted to leave out the zone's centre, so states at a band's very edge aren't sampled; a negative barrier means that the Fermi level lies in the band, and its size is rough", "VASP supplied the band edges' small steps from the k-mesh to the true extrema, and the spin–orbit shift", "the two mixed elements' chemical potentials differ as the energies of formation of AlN and GaN do, or as nearly as the contact allows", "in choosing the cells, any more or less N than a stoichiometric face has was priced at whichever end of the semiconductor's range of chemical potentials favours it least", "AlGaN₂ is an ordered crystal, which stands for the alloy with equal parts", "the search could add or remove outer atoms, so the element that meets the contact needn't be the one that usually ends this face"], "caution": "Some of these results are doubtful; see the notes after them.", "electron_barrier_eV": 1.62, "hole_barrier_eV": 2.57, "hse06_band_gap_eV": 4.18, "interface_energy_J_per_m2": 0.62, "interface_energy_with_no_reservoir_J_per_m2": 1.43, "values_are": "means over the cells", "cells_without_a_result": 0, "barrier_standard_error_eV": 0.19, "barrier_standard_error_is": "from the 0.27 eV by which such a contact's cells usually scatter", "chemical_potentials_against_the_elements_eV": {"Al": -2.6, "Ga": -0.65, "N": -0.65, "Hf": -0.87, "Rh": -0.87}, "cells": [{"contact_face": "(110)", "contact_strains_percent": [5.7, -5.3], "area_angstrom2": 60.0, "formula": "Al27Ga28Hf27N61Rh24", "electron_barrier_eV": 1.47, "hole_barrier_eV": 2.72, "interface_energy_J_per_m2": 0.54, "rough_electron_barrier_at_the_opposite_face_eV": 1.64, "depth_of_the_deepest_atom_whose_bonding_differs_from_the_bulks_angstrom": 5.3, "k_mesh": [6, 2, 1], "largest_force_eV_per_angstrom": 0.093, "relaxation_settled": true, "thickest_mixed_layer_angstrom": 1.5, "contact_atoms": 51, "contact_atoms_over_3.6_angstrom_from_the_semiconductors": 32, "structure_from_the_learned_potential": {"lattice_angstrom": [[4.718, 2.724, 0.0], [-7.864, 8.172, 0.0], [-4.046, 3.41, 36.176]], "species": ["Rh", "Rh", "Rh", "Rh", "Hf", "Hf", "Hf", "Hf", "Rh", "Rh", "Rh", "Rh", "Hf", "Hf", "Hf", "Hf", "N", "N", "N", "N", "N", "Hf", "Hf", "Ga", "N", "Ga", "N", "N", "Ga", "N", "Ga", "N", "Ga", "N", "N", "Ga", "Ga", "Al", "Al", "Al", "Al", "Al", "Al", "Al", "N", "N", "N", "N", "N", "N", "N", "Ga", "Ga", "Ga", "Ga", "Ga", "Ga", "Ga", "N", "N", "N", "N", "N", "N", "N", "Al", "Al", "Al", "Al", "Al", "Al", "Al", "N", "N", "N", "N", "N", "N", "N", "Ga", "Ga", "Ga", "Ga", "Ga", "Ga", "Ga", "N", "N", "N", "N", "N", "N", "N", "Al", "Al", "Al", "Al", "Al", "Al", "Al", "N", "N", "N", "N", "N", "N", "N", "Ga", "Ga", "Ga", "Ga", "Ga", "Ga", "Ga", "N", "N", "N", "N", "N", "N", "N", "Al", "Al", "Al", "Al", "Al", "Al", "N", "N", "N", "Hf", "N", "N", "N", "N", "Hf", "Hf", "Hf", "Hf", "Rh", "Rh", "Rh", "Rh", "Rh", "Hf", "Rh", "Rh", "Hf", "Hf", "Rh", "Hf", "Rh", "Rh", "Rh", "Rh", "Hf", "Hf", "Hf", "Hf", "Rh", "Rh", "Rh", "Rh", "Hf", "Hf", "Hf", "Hf"], "cartesian_positions_angstrom": [[-2.014, 4.789, -14.423], [1.227, 3.423, -14.402], [-3.657, 10.234, -14.28], [-5.506, 6.148, -14.319], [-1.146, 2.144, -14.305], [-5.91, 8.815, -14.226], [0.225, 6.287, -14.124], [-3.09, 7.375, -14.06], [1.919, 5.358, -12.46], [-1.405, 7.015, -12.205], [0.466, 1.342, -12.344], [-4.491, 8.391, -11.963], [-2.097, 9.561, -11.457], [2.722, 2.945, -11.682], [-0.572, 4.535, -11.46], [-3.87, 5.348, -10.99], [-2.373, 3.832, -10.903], [-5.131, 6.953, -10.374], [-0.366, 6.377, -10.257], [3.029, 3.767, -9.729], [0.259, 3.708, -9.708], [0.218, 1.7, -9.969], [1.571, 5.381, -9.445], [-1.394, 6.508, -8.554], [-3.133, 5.579, -8.924], [-4.786, 6.608, -8.443], [-7.858, 8.167, -7.254], [-1.478, 8.219, -7.574], [-0.047, 3.688, -7.747], [0.031, 5.599, -7.422], [3.112, 3.573, -7.756], [-1.72, 2.828, -7.352], [-3.105, 9.179, -8.327], [-4.597, 8.19, -7.372], [1.528, 2.735, -7.164], [-3.195, 4.466, -7.318], [-6.215, 9.066, -7.885], [-4.662, 8.167, -5.443], [-3.148, 5.458, -5.209], [-1.542, 8.191, -5.558], [-1.616, 2.727, -5.377], [-0.028, 5.492, -5.433], [0.026, -0.023, -5.364], [1.561, 2.715, -5.301], [-6.26, 9.063, -4.822], [-4.734, 6.372, -4.831], [-3.106, 9.061, -4.853], [-3.17, 3.578, -4.742], [-1.565, 6.404, -4.842], [3.156, 3.634, -4.827], [-0.038, 3.655, -4.86], [-6.291, 9.08, -2.846], [-4.718, 6.356, -2.846], [-3.145, 9.08, -2.846], [-3.145, 3.632, -2.846], [-1.573, 6.356, -2.846], [3.145, 3.632, -2.846], [0.0, 3.632, -2.846], [-4.718, 8.172, -2.178], [-3.145, 5.448, -2.178], [-1.573, 8.172, -2.178], [-1.573, 2.724, -2.178], [0.0, 5.448, -2.178], [0.0, 0.0, -2.178], [1.573, 2.724, -2.178], [-4.718, 8.172, -0.286], [-3.145, 5.448, -0.286], [-1.573, 8.172, -0.286], [-1.573, 2.724, -0.286], [0.0, 5.448, -0.286], [0.0, 0.0, -0.286], [1.573, 2.724, -0.286], [-6.291, 9.08, 0.286], [-4.718, 6.356, 0.286], [-3.145, 9.08, 0.286], [-3.145, 3.632, 0.286], [-1.573, 6.356, 0.286], [3.145, 3.632, 0.286], [0.0, 3.632, 0.286], [-6.291, 9.08, 2.252], [-4.718, 6.356, 2.252], [-3.145, 9.08, 2.252], [-3.145, 3.632, 2.252], [-1.573, 6.356, 2.252], [3.145, 3.632, 2.252], [0.0, 3.632, 2.252], [-4.718, 8.172, 2.919], [-3.145, 5.448, 2.919], [-1.573, 8.172, 2.919], [-1.573, 2.724, 2.919], [0.0, 5.448, 2.919], [0.0, 0.0, 2.919], [1.573, 2.724, 2.919], [-4.718, 8.169, 4.796], [-3.144, 5.445, 4.811], [-1.575, 8.171, 4.807], [-1.569, 2.732, 4.808], [0.004, 5.451, 4.807], [-0.001, -0.004, 4.792], [1.574, 2.727, 4.804], [-6.294, 9.075, 5.373], [-4.72, 6.354, 5.389], [-3.153, 9.08, 5.393], [-3.146, 3.629, 5.418], [-1.568, 6.352, 5.404], [3.151, 3.636, 5.377], [0.004, 3.641, 5.407], [-6.297, 9.062, 7.305], [3.171, 3.638, 7.311], [-4.735, 6.353, 7.333], [-3.177, 9.088, 7.341], [-1.565, 6.355, 7.353], [0.014, 3.649, 7.36], [-3.137, 3.634, 7.376], [1.6, 2.71, 7.967], [-1.604, 8.178, 8.002], [-3.153, 5.464, 8.023], [-1.552, 2.718, 8.026], [-4.744, 8.162, 8.029], [0.007, 0.01, 8.037], [0.008, 5.458, 8.129], [1.7, 2.646, 9.806], [-1.703, 8.214, 9.859], [-3.153, 5.544, 9.886], [-1.468, 2.637, 9.896], [-4.806, 8.133, 9.904], [0.002, 0.056, 9.929], [-4.813, 6.291, 10.466], [-3.265, 9.115, 10.455], [3.137, 3.602, 10.517], [0.054, 5.48, 10.306], [0.129, 3.413, 10.535], [-2.848, 3.787, 10.536], [-6.29, 9.085, 10.596], [-1.727, 6.504, 10.602], [0.767, 2.75, 12.481], [-4.989, 5.879, 12.529], [-3.62, 9.321, 12.482], [-2.269, 4.017, 12.576], [-2.489, 6.836, 12.891], [3.258, 4.05, 12.888], [-6.252, 8.255, 12.918], [0.162, 5.512, 13.146], [-1.918, 8.904, 14.988], [0.073, 0.566, 14.935], [-0.676, 3.302, 15.026], [2.33, 2.073, 15.067], [-4.397, 7.706, 14.992], [1.716, 4.701, 15.019], [-3.658, 4.911, 15.058], [-1.321, 6.202, 15.087], [-2.892, 6.957, 17.328], [0.179, 5.371, 17.361], [-5.982, 8.16, 17.318], [3.106, 4.091, 17.376], [-0.492, 8.27, 17.313], [-2.215, 4.089, 17.31], [-3.706, 9.656, 17.323], [0.826, 2.585, 17.313], [-3.696, 4.776, 19.593], [-0.732, 3.351, 19.608], [-1.97, 8.88, 19.555], [2.326, 2.093, 19.606], [-1.368, 6.162, 19.619], [1.624, 4.708, 19.671], [-4.415, 7.683, 19.65], [0.082, 0.608, 19.674]]}, "structure_relaxed_in_r2scan": {"lattice_angstrom": [[4.718, 2.724, 0.0], [-7.864, 8.172, 0.0], [-4.061, 3.416, 36.118]], "species": ["Rh", "Rh", "Rh", "Rh", "Hf", "Hf", "Hf", "Hf", "Rh", "Rh", "Rh", "Rh", "Hf", "Hf", "Hf", "Hf", "N", "N", "N", "N", "N", "Hf", "Hf", "Ga", "N", "Ga", "N", "N", "Ga", "N", "Ga", "N", "Ga", "N", "N", "Ga", "Ga", "Al", "Al", "Al", "Al", "Al", "Al", "Al", "N", "N", "N", "N", "N", "N", "N", "Ga", "Ga", "Ga", "Ga", "Ga", "Ga", "Ga", "N", "N", "N", "N", "N", "N", "N", "Al", "Al", "Al", "Al", "Al", "Al", "Al", "N", "N", "N", "N", "N", "N", "N", "Ga", "Ga", "Ga", "Ga", "Ga", "Ga", "Ga", "N", "N", "N", "N", "N", "N", "N", "Al", "Al", "Al", "Al", "Al", "Al", "Al", "N", "N", "N", "N", "N", "N", "N", "Ga", "Ga", "Ga", "Ga", "Ga", "Ga", "Ga", "N", "N", "N", "N", "N", "N", "N", "Al", "Al", "Al", "Al", "Al", "Al", "N", "N", "N", "Hf", "N", "N", "N", "N", "Hf", "Hf", "Hf", "Hf", "Rh", "Rh", "Rh", "Rh", "Rh", "Hf", "Rh", "Rh", "Hf", "Hf", "Rh", "Hf", "Rh", "Rh", "Rh", "Rh", "Hf", "Hf", "Hf", "Hf", "Rh", "Rh", "Rh", "Rh", "Hf", "Hf", "Hf", "Hf"], "cartesian_positions_angstrom": [[-2.06, 4.795, -14.43], [1.148, 3.409, -14.396], [-3.683, 10.232, -14.272], [-5.49, 6.131, -14.331], [-1.206, 2.144, -14.284], [-5.942, 8.788, -14.19], [0.183, 6.261, -14.124], [-3.116, 7.373, -14.051], [1.865, 5.345, -12.449], [-1.401, 7.009, -12.212], [0.433, 1.334, -12.346], [-4.468, 8.391, -11.969], [-2.111, 9.568, -11.402], [2.698, 2.95, -11.667], [-0.588, 4.52, -11.45], [-3.906, 5.326, -11.04], [-2.396, 3.836, -10.916], [-5.092, 6.962, -10.386], [-0.396, 6.378, -10.269], [3.018, 3.804, -9.736], [0.257, 3.711, -9.709], [0.219, 1.707, -9.975], [1.558, 5.401, -9.451], [-1.407, 6.489, -8.544], [-3.142, 5.538, -8.931], [-4.774, 6.606, -8.448], [-7.869, 8.171, -7.222], [-1.472, 8.206, -7.561], [-0.048, 3.685, -7.768], [0.053, 5.606, -7.418], [3.115, 3.571, -7.779], [-1.73, 2.843, -7.349], [-3.089, 9.19, -8.314], [-4.608, 8.195, -7.375], [1.528, 2.754, -7.156], [-3.202, 4.446, -7.327], [-6.234, 9.072, -7.928], [-4.665, 8.171, -5.459], [-3.149, 5.454, -5.217], [-1.543, 8.187, -5.568], [-1.619, 2.733, -5.383], [-0.025, 5.492, -5.441], [0.021, -0.021, -5.362], [1.562, 2.716, -5.308], [-6.26, 9.066, -4.804], [-4.733, 6.374, -4.822], [-3.106, 9.06, -4.838], [-3.171, 3.588, -4.733], [-1.565, 6.396, -4.834], [3.153, 3.643, -4.803], [-0.038, 3.656, -4.841], [-6.291, 9.08, -2.846], [-4.718, 6.356, -2.846], [-3.145, 9.08, -2.846], [-3.145, 3.632, -2.846], [-1.573, 6.356, -2.846], [3.145, 3.632, -2.846], [0.0, 3.632, -2.846], [-4.718, 8.172, -2.178], [-3.145, 5.448, -2.178], [-1.573, 8.172, -2.178], [-1.573, 2.724, -2.178], [0.0, 5.448, -2.178], [0.0, 0.0, -2.178], [1.573, 2.724, -2.178], [-4.718, 8.172, -0.286], [-3.145, 5.448, -0.286], [-1.573, 8.172, -0.286], [-1.573, 2.724, -0.286], [0.0, 5.448, -0.286], [0.0, 0.0, -0.286], [1.573, 2.724, -0.286], [-6.291, 9.08, 0.286], [-4.718, 6.356, 0.286], [-3.145, 9.08, 0.286], [-3.145, 3.632, 0.286], [-1.573, 6.356, 0.286], [3.145, 3.632, 0.286], [0.0, 3.632, 0.286], [-6.291, 9.08, 2.252], [-4.718, 6.356, 2.252], [-3.145, 9.08, 2.252], [-3.145, 3.632, 2.252], [-1.573, 6.356, 2.252], [3.145, 3.632, 2.252], [0.0, 3.632, 2.252], [-4.718, 8.172, 2.919], [-3.145, 5.448, 2.919], [-1.573, 8.172, 2.919], [-1.573, 2.724, 2.919], [0.0, 5.448, 2.919], [0.0, 0.0, 2.919], [1.573, 2.724, 2.919], [-4.718, 8.167, 4.802], [-3.141, 5.444, 4.82], [-1.574, 8.167, 4.816], [-1.569, 2.732, 4.816], [0.006, 5.45, 4.816], [0.001, -0.003, 4.799], [1.574, 2.727, 4.813], [-6.289, 9.073, 5.366], [-4.718, 6.353, 5.381], [-3.152, 9.08, 5.379], [-3.144, 3.63, 5.41], [-1.565, 6.351, 5.402], [3.155, 3.636, 5.367], [0.005, 3.641, 5.399], [-6.288, 9.056, 7.313], [3.174, 3.64, 7.314], [-4.728, 6.351, 7.338], [-3.173, 9.085, 7.336], [-1.557, 6.347, 7.373], [0.018, 3.654, 7.371], [-3.14, 3.628, 7.39], [1.607, 2.707, 7.938], [-1.601, 8.181, 7.982], [-3.153, 5.459, 8.011], [-1.547, 2.718, 8.006], [-4.729, 8.157, 8.016], [0.008, 0.004, 8.008], [0.01, 5.456, 8.119], [1.708, 2.628, 9.793], [-1.704, 8.224, 9.854], [-3.16, 5.539, 9.894], [-1.463, 2.638, 9.895], [-4.794, 8.127, 9.921], [-0.0, 0.057, 9.921], [-4.817, 6.289, 10.464], [-3.258, 9.127, 10.467], [3.136, 3.604, 10.487], [0.043, 5.476, 10.374], [0.15, 3.402, 10.485], [-2.841, 3.781, 10.519], [-6.288, 9.063, 10.525], [-1.736, 6.518, 10.553], [0.704, 2.83, 12.469], [-5.067, 5.841, 12.513], [-3.599, 9.364, 12.497], [-2.354, 4.003, 12.568], [-2.591, 6.814, 12.883], [3.264, 4.092, 12.848], [-6.234, 8.33, 12.874], [0.077, 5.479, 13.118], [-1.921, 8.886, 14.967], [0.072, 0.609, 14.912], [-0.73, 3.338, 15.073], [2.332, 2.11, 15.043], [-4.412, 7.688, 14.977], [1.667, 4.701, 15.001], [-3.704, 4.841, 15.083], [-1.392, 6.189, 15.066], [-2.908, 6.908, 17.329], [0.095, 5.414, 17.339], [-5.952, 8.137, 17.263], [3.041, 4.112, 17.348], [-0.533, 8.258, 17.295], [-2.254, 4.075, 17.301], [-3.722, 9.668, 17.283], [0.8, 2.573, 17.286], [-3.736, 4.746, 19.562], [-0.77, 3.352, 19.576], [-1.993, 8.869, 19.497], [2.264, 2.116, 19.555], [-1.413, 6.151, 19.617], [1.579, 4.708, 19.645], [-4.457, 7.688, 19.604], [0.035, 0.604, 19.616]]}}, {"contact_face": "(111)", "contact_strains_percent": [4.4, 4.4], "area_angstrom2": 60.0, "formula": "Al28Ga28Hf21N62Rh19", "electron_barrier_eV": 1.77, "hole_barrier_eV": 2.41, "interface_energy_J_per_m2": 0.71, "rough_electron_barrier_at_the_opposite_face_eV": 1.26, "depth_of_the_deepest_atom_whose_bonding_differs_from_the_bulks_angstrom": 5.2, "k_mesh": [4, 4, 1], "largest_force_eV_per_angstrom": 0.082, "relaxation_settled": true, "thickest_mixed_layer_angstrom": 1.7, "contact_atoms": 40, "contact_atoms_over_3.6_angstrom_from_the_semiconductors": 20, "structure_from_the_learned_potential": {"lattice_angstrom": [[6.291, 5.448, 0.0], [-7.864, 2.724, 0.0], [3.139, -1.498, 33.64]], "species": ["Rh", "Rh", "Rh", "Hf", "Hf", "Hf", "N", "Rh", "Rh", "Hf", "N", "Hf", "N", "N", "N", "Hf", "Ga", "Ga", "N", "N", "N", "N", "Ga", "Ga", "N", "N", "Ga", "N", "Ga", "Ga", "Al", "Al", "Al", "Al", "Al", "Al", "Al", "N", "N", "N", "N", "N", "N", "N", "Ga", "Ga", "Ga", "Ga", "Ga", "Ga", "Ga", "N", "N", "N", "N", "N", "N", "N", "Al", "Al", "Al", "Al", "Al", "Al", "Al", "N", "N", "N", "N", "N", "N", "N", "Ga", "Ga", "Ga", "Ga", "Ga", "Ga", "Ga", "N", "N", "N", "N", "N", "N", "N", "Al", "Al", "Al", "Al", "Al", "Al", "Al", "N", "N", "N", "N", "N", "N", "N", "Ga", "Ga", "Ga", "Ga", "Ga", "Ga", "Ga", "N", "N", "N", "N", "N", "N", "N", "Al", "Al", "Al", "Al", "Al", "Al", "Al", "N", "N", "N", "N", "N", "N", "N", "Rh", "Rh", "Hf", "Hf", "Hf", "N", "Rh", "Rh", "Rh", "Hf", "Hf", "Hf", "Rh", "Rh", "Rh", "Hf", "Hf", "Hf", "Rh", "Rh", "Rh", "Hf", "Hf", "Hf", "Rh", "Rh", "Rh", "Hf", "Hf", "Hf"], "cartesian_positions_angstrom": [[4.852, 4.966, -12.865], [-4.772, 3.426, -12.899], [-0.044, 4.478, -12.806], [0.408, 1.91, -11.798], [2.453, 6.206, -11.665], [-2.953, 5.292, -11.376], [-1.718, 1.291, -11.688], [-1.901, 3.131, -10.404], [2.17, 3.659, -11.194], [-0.143, 5.186, -10.278], [1.253, 6.672, -10.034], [-5.104, 3.28, -10.351], [-1.808, 6.344, -9.878], [0.78, 0.959, -9.909], [-4.49, 5.252, -9.965], [5.199, 5.458, -9.986], [1.704, 6.313, -8.12], [3.175, 3.41, -8.266], [3.379, 5.322, -8.888], [0.068, 5.391, -7.441], [-4.755, 2.721, -7.474], [6.144, 5.386, -7.279], [-1.62, 6.271, -7.862], [-3.021, 3.578, -8.133], [-1.615, 2.622, -7.163], [1.551, 2.751, -7.367], [-0.139, 3.446, -8.081], [-3.182, 5.367, -7.29], [-6.484, 3.636, -7.887], [-1.999, 0.714, -7.294], [-4.713, 2.727, -5.476], [-3.172, 5.425, -5.403], [-1.571, 2.749, -5.308], [0.022, 5.429, -5.453], [0.003, -0.03, -5.347], [1.573, 2.742, -5.435], [3.137, 5.465, -5.275], [-6.285, 3.632, -4.883], [3.134, 3.631, -4.822], [-3.172, 3.622, -4.815], [-1.567, 6.32, -4.858], [-1.532, 0.918, -4.746], [0.018, 3.646, -4.829], [1.548, 6.373, -4.84], [-6.291, 3.632, -2.846], [3.145, 3.632, -2.846], [-3.145, 3.632, -2.846], [-1.573, 6.356, -2.846], [-1.573, 0.908, -2.846], [0.0, 3.632, -2.846], [1.573, 6.356, -2.846], [-4.718, 2.724, -2.178], [-3.145, 5.448, -2.178], [-1.573, 2.724, -2.178], [0.0, 5.448, -2.178], [0.0, 0.0, -2.178], [1.573, 2.724, -2.178], [3.145, 5.448, -2.178], [-4.718, 2.724, -0.286], [-3.145, 5.448, -0.286], [-1.573, 2.724, -0.286], [0.0, 5.448, -0.286], [0.0, 0.0, -0.286], [1.573, 2.724, -0.286], [3.145, 5.448, -0.286], [-6.291, 3.632, 0.286], [3.145, 3.632, 0.286], [-3.145, 3.632, 0.286], [-1.573, 6.356, 0.286], [-1.573, 0.908, 0.286], [0.0, 3.632, 0.286], [1.573, 6.356, 0.286], [-6.291, 3.632, 2.252], [3.145, 3.632, 2.252], [-3.145, 3.632, 2.252], [-1.573, 6.356, 2.252], [-1.573, 0.908, 2.252], [0.0, 3.632, 2.252], [1.573, 6.356, 2.252], [-4.718, 2.724, 2.919], [-3.145, 5.448, 2.919], [-1.573, 2.724, 2.919], [0.0, 5.448, 2.919], [0.0, 0.0, 2.919], [1.573, 2.724, 2.919], [3.145, 5.448, 2.919], [-4.718, 2.725, 4.809], [-3.147, 5.454, 4.809], [-1.574, 2.723, 4.815], [0.007, 5.447, 4.808], [-0.001, 0.002, 4.807], [1.58, 2.723, 4.81], [3.143, 5.444, 4.805], [-6.292, 3.63, 5.396], [3.144, 3.637, 5.412], [-3.152, 3.64, 5.382], [-1.568, 6.357, 5.381], [-1.583, 0.897, 5.389], [0.009, 3.629, 5.379], [1.579, 6.357, 5.4], [-1.56, 6.363, 7.325], [0.02, 3.616, 7.326], [1.583, 6.359, 7.357], [-3.153, 3.659, 7.333], [-1.61, 0.889, 7.341], [3.146, 3.649, 7.381], [-6.289, 3.624, 7.35], [-1.578, 2.719, 7.922], [0.004, 5.44, 7.992], [1.587, 2.703, 8.043], [-3.124, 5.482, 8.023], [6.271, 5.452, 8.013], [-4.71, 2.727, 8.032], [3.118, 5.451, 8.117], [0.021, 5.355, 9.851], [-1.571, 2.749, 9.773], [1.578, 2.697, 9.927], [-3.075, 5.473, 9.903], [6.21, 5.481, 9.872], [-4.638, 2.739, 9.91], [3.087, 5.463, 10.054], [-0.019, 3.576, 10.407], [-6.293, 3.471, 10.522], [-3.098, 3.671, 10.386], [-1.617, 0.98, 10.49], [3.179, 3.59, 10.544], [-1.463, 6.407, 10.569], [1.459, 6.392, 10.617], [-1.862, 4.159, 12.142], [1.042, 1.757, 12.317], [-0.03, 7.116, 12.064], [-1.576, 1.593, 12.551], [3.328, 3.205, 12.622], [3.801, 5.167, 12.985], [0.555, 3.904, 13.885], [-4.147, 2.97, 13.841], [-2.231, 7.378, 13.934], [2.516, 5.714, 14.494], [-2.003, 4.761, 14.528], [-6.714, 3.872, 14.689], [0.078, 6.623, 15.494], [3.13, 3.005, 15.614], [-1.608, 2.038, 15.596], [0.528, 3.873, 16.421], [-4.128, 2.976, 16.386], [5.22, 4.777, 16.41], [1.052, 1.109, 17.471], [2.566, 5.682, 17.376], [-2.033, 4.878, 17.291], [0.032, 6.613, 18.199], [3.123, 2.942, 18.228], [-1.57, 2.011, 18.178], [0.57, 3.761, 19.185], [-4.204, 2.958, 19.081], [5.194, 4.78, 19.126], [1.009, 1.175, 20.205], [2.633, 5.601, 20.154], [-2.084, 4.728, 19.964]]}, "structure_relaxed_in_r2scan": {"lattice_angstrom": [[6.291, 5.448, 0.0], [-7.864, 2.724, 0.0], [3.205, -1.629, 33.595]], "species": ["Rh", "Rh", "Rh", "Hf", "Hf", "Hf", "N", "Rh", "Rh", "Hf", "N", "Hf", "N", "N", "N", "Hf", "Ga", "Ga", "N", "N", "N", "N", "Ga", "Ga", "N", "N", "Ga", "N", "Ga", "Ga", "Al", "Al", "Al", "Al", "Al", "Al", "Al", "N", "N", "N", "N", "N", "N", "N", "Ga", "Ga", "Ga", "Ga", "Ga", "Ga", "Ga", "N", "N", "N", "N", "N", "N", "N", "Al", "Al", "Al", "Al", "Al", "Al", "Al", "N", "N", "N", "N", "N", "N", "N", "Ga", "Ga", "Ga", "Ga", "Ga", "Ga", "Ga", "N", "N", "N", "N", "N", "N", "N", "Al", "Al", "Al", "Al", "Al", "Al", "Al", "N", "N", "N", "N", "N", "N", "N", "Ga", "Ga", "Ga", "Ga", "Ga", "Ga", "Ga", "N", "N", "N", "N", "N", "N", "N", "Al", "Al", "Al", "Al", "Al", "Al", "Al", "N", "N", "N", "N", "N", "N", "N", "Rh", "Rh", "Hf", "Hf", "Hf", "N", "Rh", "Rh", "Rh", "Hf", "Hf", "Hf", "Rh", "Rh", "Rh", "Hf", "Hf", "Hf", "Rh", "Rh", "Rh", "Hf", "Hf", "Hf", "Rh", "Rh", "Rh", "Hf", "Hf", "Hf"], "cartesian_positions_angstrom": [[4.822, 5.01, -12.844], [-4.774, 3.372, -12.905], [-0.104, 4.527, -12.824], [0.386, 1.923, -11.787], [2.466, 6.229, -11.612], [-2.992, 5.385, -11.338], [-1.687, 1.299, -11.647], [-2.01, 3.179, -10.476], [2.07, 3.71, -11.151], [-0.179, 5.169, -10.28], [1.171, 6.701, -10.064], [-5.08, 3.33, -10.376], [-1.837, 6.376, -9.874], [0.799, 0.966, -9.909], [-4.557, 5.339, -9.977], [5.193, 5.513, -9.937], [1.646, 6.347, -8.189], [3.154, 3.444, -8.255], [3.332, 5.386, -8.891], [0.057, 5.406, -7.428], [-4.772, 2.724, -7.453], [6.128, 5.402, -7.284], [-1.63, 6.285, -7.882], [-3.034, 3.583, -8.159], [-1.62, 2.63, -7.181], [1.551, 2.749, -7.341], [-0.124, 3.445, -8.117], [-3.193, 5.379, -7.293], [-6.493, 3.647, -7.918], [-2.04, 0.727, -7.292], [-4.716, 2.724, -5.482], [-3.176, 5.428, -5.414], [-1.575, 2.75, -5.326], [0.019, 5.434, -5.46], [-0.005, -0.025, -5.358], [1.566, 2.742, -5.433], [3.147, 5.466, -5.265], [-6.289, 3.632, -4.865], [3.133, 3.63, -4.807], [-3.173, 3.626, -4.809], [-1.571, 6.324, -4.845], [-1.529, 0.926, -4.732], [0.01, 3.649, -4.819], [1.55, 6.371, -4.827], [-6.291, 3.632, -2.846], [3.145, 3.632, -2.846], [-3.145, 3.632, -2.846], [-1.573, 6.356, -2.846], [-1.573, 0.908, -2.846], [0.0, 3.632, -2.846], [1.573, 6.356, -2.846], [-4.718, 2.724, -2.178], [-3.145, 5.448, -2.178], [-1.573, 2.724, -2.178], [0.0, 5.448, -2.178], [0.0, 0.0, -2.178], [1.573, 2.724, -2.178], [3.145, 5.448, -2.178], [-4.718, 2.724, -0.286], [-3.145, 5.448, -0.286], [-1.573, 2.724, -0.286], [0.0, 5.448, -0.286], [0.0, 0.0, -0.286], [1.573, 2.724, -0.286], [3.145, 5.448, -0.286], [-6.291, 3.632, 0.286], [3.145, 3.632, 0.286], [-3.145, 3.632, 0.286], [-1.573, 6.356, 0.286], [-1.573, 0.908, 0.286], [0.0, 3.632, 0.286], [1.573, 6.356, 0.286], [-6.291, 3.632, 2.252], [3.145, 3.632, 2.252], [-3.145, 3.632, 2.252], [-1.573, 6.356, 2.252], [-1.573, 0.908, 2.252], [0.0, 3.632, 2.252], [1.573, 6.356, 2.252], [-4.718, 2.724, 2.919], [-3.145, 5.448, 2.919], [-1.573, 2.724, 2.919], [0.0, 5.448, 2.919], [0.0, 0.0, 2.919], [1.573, 2.724, 2.919], [3.145, 5.448, 2.919], [-4.719, 2.726, 4.813], [-3.15, 5.455, 4.813], [-1.576, 2.723, 4.823], [0.006, 5.446, 4.815], [-0.002, 0.001, 4.81], [1.577, 2.722, 4.816], [3.142, 5.444, 4.809], [-6.294, 3.629, 5.394], [3.142, 3.637, 5.406], [-3.154, 3.643, 5.377], [-1.57, 6.358, 5.371], [-1.582, 0.894, 5.38], [0.008, 3.629, 5.374], [1.58, 6.36, 5.389], [-1.565, 6.369, 7.322], [0.017, 3.616, 7.337], [1.588, 6.366, 7.356], [-3.158, 3.657, 7.339], [-1.612, 0.88, 7.342], [3.143, 3.647, 7.384], [-6.293, 3.624, 7.362], [-1.584, 2.71, 7.9], [0.004, 5.452, 7.953], [1.586, 2.705, 8.034], [-3.124, 5.479, 8.008], [6.269, 5.452, 8.01], [-4.714, 2.73, 8.029], [3.117, 5.447, 8.102], [0.021, 5.386, 9.823], [-1.576, 2.73, 9.76], [1.563, 2.71, 9.94], [-3.072, 5.474, 9.901], [6.218, 5.465, 9.894], [-4.652, 2.732, 9.933], [3.085, 5.456, 10.064], [-0.044, 3.61, 10.326], [-6.304, 3.493, 10.511], [-3.093, 3.672, 10.366], [-1.617, 0.97, 10.485], [3.184, 3.582, 10.537], [-1.464, 6.393, 10.554], [1.467, 6.382, 10.603], [-1.768, 4.086, 12.081], [1.034, 1.71, 12.31], [-0.038, 7.026, 12.137], [-1.579, 1.567, 12.556], [3.324, 3.166, 12.613], [3.826, 5.117, 12.97], [0.594, 3.862, 13.856], [-4.032, 2.919, 13.818], [-2.256, 7.328, 13.931], [2.534, 5.659, 14.46], [-1.937, 4.733, 14.492], [-6.622, 3.77, 14.644], [0.105, 6.547, 15.493], [3.235, 2.907, 15.584], [-1.468, 2.005, 15.593], [0.601, 3.784, 16.373], [-4.047, 2.885, 16.342], [5.284, 4.715, 16.401], [1.12, 1.008, 17.405], [2.615, 5.608, 17.341], [-1.955, 4.766, 17.28], [0.082, 6.528, 18.201], [3.184, 2.848, 18.178], [-1.496, 1.933, 18.145], [0.575, 3.676, 19.108], [-4.125, 2.913, 19.031], [5.276, 4.657, 19.074], [1.058, 1.083, 20.193], [2.67, 5.503, 20.096], [-2.055, 4.624, 19.978]]}}], "notes_on_the_results": {"notes": ["in cell 1 one or more of the contact's atoms have at least four N neighbours, as in their nitride, which the mixed layer's thickness can miss; the barrier is that of this reacted interface", "in cells 1 and 2 the two interfaces together hold much more N than the semiconductor's formula gives, as the search could add and remove atoms; a real contact with less N to draw on could have another barrier", "in 1 of its 2 cells the two crystals have mixed, so the interface isn't abrupt: the barrier there is that of the mixed layer found, and not of the contact's own crystal and face, and the interface energy includes the heat of that reaction, as far as this thin cell and short search let it go", "the search could add or remove atoms at the chemical potentials given, as if from a reservoir, and the interface energy includes what that gained; had the two crystals been their only source, with pure elements left over or the alloy's proportions shifted, the same cells would give 1.43 J/m², or less if those elements reacted in turn"]}, "run_times": ["structure search with the learned potential PET-MAD, 3 runs (157 to 167 atoms): 555 to 933 s each on 16 vCPUs (AMD EPYC, Intel Xeon).", "r²SCAN relaxation in our DFT code, 2 runs (158 to 167 atoms): 319 to 526 s each on 16 vCPUs (AMD EPYC).", "r²SCAN single point in our DFT code (167 atoms): 761 s on 16 vCPUs (AMD EPYC).", "r²SCAN single point in our DFT code (158 atoms): 255 s on 16 vCPUs (Intel Xeon)."]}